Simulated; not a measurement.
{"material": "amorphous Hf₅₃Sc₂₇Si₁₁Zr₉ oxide", "family": "amorphous high-κ oxides", "design": {"base": "Hf", "second": "Si", "second_percent": 11, "third": "Zr", "third_percent": 9, "fourth": "Sc", "fourth_percent": 27, "nitrogen": 0}, "nominal_atomic_percent": {"Hf": 18.5, "O": 65.1, "Sc": 9.42, "Si": 3.84, "Zr": 3.14}, "method": "The learned potential PET-MAD-S 1.6 cooled 6 melts of about 102 atoms (starting temperature 4200 to 4500 K) at 92 to 99 K/ps, with its pressure corrected to DFT's, to 45% of their starting temperature, and then to 300 K in a few ps. r²SCAN+rVV10 then relaxed each glass's atoms and volume at 0 K. Springs kept the hot anions from pairing. So fast a quench leaves more disorder than a real glass has, and the composition may really crystallise or unmix. VASP then calculated the cells in r²SCAN+rVV10 at one k-point, without spin. A cell counts as relaxed if no force is over 0.15 eV/Å. A learned potential proposes how the ions follow a strain or a field, and directions in which it slides are pinned. That can leave one cell's modulus a fifth too high. The moduli are Voigt's averages, an upper bound. Neighbours are counted within 1.32 times the cation's usual distance to its three nearest anions, and their means are over the cations. The mean bond length averages each kind of bond's median. The formation energy is from the elements' crystals and molecules, whose runs had their own cutoff and k-meshes, with no correction. The electrons' responses are plain r²SCAN's. The spectrum is of independent electrons on a finer mesh, with the empty bands raised by HSE06's shift. Tauc's line is fitted where α is 30,000 to 200,000 per cm, and no gap is given where it ends well below the cells' lowest transitions. The index is at 633 nm, from ε∞ in a finite field, with that spectrum's dispersion.", "check_against_measurements": {"summary": "Against measurements on dense films and bulk glasses of oxides and oxynitrides, this method's mean error, and its root-mean-square error in a change, were: density 1% low and 5% (45 cases); Young's modulus 18% low and 21% (29 cases); index 1% high and 3% (34 cases); dielectric constant κ 3% low and 37% (76 cases); Tauc gap 13% low and 23% (31 cases, and 1 with no value). Over amorphous materials of all sorts, they were 1% high and 2% for 50 bond lengths, and 1% high and 13% for 53 coordination numbers. No formation energy or thermal conductivity was compared.", "properties": {"density": {"bar": "met", "least_change_taken_as_resolved": "12%"}, "Young's modulus": {"bar": "missed, with an error in a change of 21% (23% among films), against a bar of 11% and 64% for predicting no change", "least_change_taken_as_resolved": "26%"}, "refractive index": {"bar": "missed, with an error in a change of 4.1% among films, against a bar of 3.5% and 19% for predicting no change", "least_change_taken_as_resolved": "7%"}, "dielectric constant κ": {"bar": "missed, with an error in a change of 37% (45% among films), against a bar of 15% and 90% for predicting no change", "least_change_taken_as_resolved": "57%"}, "Tauc gap": {"bar": "missed, with an error in a change of 23%, against a bar of 9% and 39% for predicting no change", "least_change_taken_as_resolved": "26%"}, "mean bond length": {"bar": "missed, with an error in a change of 2.7% among films, against a bar of 2% and 22% for predicting no change", "least_change_taken_as_resolved": "4%"}, "mean coordination number": {"bar": "missed, with an error in a change of 13% (15% among films), against a bar of 10% and 69% for predicting no change", "least_change_taken_as_resolved": "17%"}}}, "density_g_per_cm3": {"mean": 6.847, "standard_error": 0.09, "cells": 6}, "youngs_modulus_gpa": {"mean": 128.099, "standard_error": 3.313, "cells": 5}, "refractive_index": {"mean": 2.032, "standard_error": 0.015, "cells": 4}, "static_dielectric_constant": {"mean": 17.385, "standard_error": 1.01, "cells": 4}, "tauc_gap_ev": {"mean": 5.453, "standard_error": 0.035, "cells": 4}, "mean_coordination": {"mean": 5.944, "standard_error": 0.077, "cells": 6}, "mean_bond_length_angstrom": {"mean": 2.068, "standard_error": 0.006, "cells": 6}, "formation_energy_ev_per_atom": {"mean": -3.632, "standard_error": 0.006, "cells": 6}, "reuss_lower_bound_on_youngs_modulus_gpa": 108.604, "neighbours": {"Hf": {"O": {"number": 6.283, "median_distance_angstrom": 2.092}}, "O": {"Hf": {"number": 1.779, "median_distance_angstrom": 2.092}, "Sc": {"number": 0.872, "median_distance_angstrom": 2.127}, "Si": {"number": 0.243, "median_distance_angstrom": 1.637}, "Zr": {"number": 0.293, "median_distance_angstrom": 2.108}}, "Sc": {"O": {"number": 6.0, "median_distance_angstrom": 2.127}}, "Si": {"O": {"number": 4.042, "median_distance_angstrom": 1.637}}, "Zr": {"O": {"number": 6.158, "median_distance_angstrom": 2.108}}}, "spectrum": {"note": "Near and below the gap it includes the defect states that so fast a quench leaves.", "photon_energy_ev": [4.5, 5.0, 5.5, 6.0, 6.5, 7.0, 7.5, 8.0, 8.5], "epsilon_2": [0.0, 0.001, 0.059, 0.425, 1.441, 2.939, 4.286, 4.982, 5.126]}, "notes_on_the_results": {"remarks": ["Cell 1 gave no elastic constants. They came out unstable, which this method's noise can cause.", "HSE06's highest filled and lowest empty levels at Γ, which may be a defect's, lie 5.20, 5.28, 5.13, 4.92 eV apart in the cells. It puts the six levels on each side of the gap 1.18 eV further apart, on average, than r²SCAN does.", "Tauc's line is fitted to the cells' mean r²SCAN spectrum of independent electrons, raised by that much, where α is 30,000 to 200,000 cm⁻¹. α first reaches 10,000 cm⁻¹ at 5.60 eV and 100,000 cm⁻¹ at 6.25 eV.", "The cells' own indices are 1.994, 2.038, 2.029, 2.068, and those cells' mean density is 6.890 g/cm³."]}, "run_times": ["melt and quench on the learned potential PET-MAD-S 1.6 (with VASP's single points, to correct its pressure), 6 runs (98 to 103 atoms): 5,560 to 14,173 s each on 4 vCPUs (AMD EPYC).", "r²SCAN+rVV10 relaxation in VASP, 6 runs (98 to 103 atoms): 324 to 879 s each on 16 vCPUs (AMD EPYC, Intel Xeon).", "r²SCAN response to a field in VASP, 4 runs (98 to 103 atoms): 1,963 to 2,971 s each on 16 vCPUs (AMD EPYC).", "r²SCAN+rVV10 force constants in VASP, 4 runs (98 to 103 atoms): 555 to 970 s each on 16 vCPUs (AMD EPYC, Intel Xeon).", "r²SCAN+rVV10 elastic constants in VASP, with no result: 1,786 s on 16 vCPUs (AMD EPYC).", "HSE06 levels in VASP, 4 runs (98 to 103 atoms): 252 to 383 s each on 16 vCPUs (AMD EPYC).", "r²SCAN optical spectrum in VASP, 4 runs (98 to 103 atoms): 527 to 1,018 s each on 16 vCPUs (AMD EPYC, Intel Xeon).", "r²SCAN+rVV10 elastic constants in VASP, 5 runs (98 to 103 atoms): 860 to 3,329 s each on 16 vCPUs (AMD EPYC, Intel Xeon)."]}